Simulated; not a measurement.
{"formula": "YPO4", "space_group": "I4_1/amd", "property": "point defect", "of": {"defect": "interstitial H"}, "method": {"name": "r²SCAN supercell at one k-point, searched from several starting structures in PBEsol, corrected for its size, and set against HSE06's band edges", "program": "VASP 6.6.1, with our DFT code for the band edges and the permittivity, and pydefect 0.10.1 for the correction", "known_error": "Hydrogen's levels were 0.07 eV from measured ones on average in eight semiconductors, though in wide gaps it came out deep where a shallow state is also seen; formation energies were 0.5 eV off for Schottky and Frenkel pairs, nearly all in halides, and a like calculation of neutral oxygen vacancies was 0.8 eV off."}, "notes": ["Charges from +1 to −1 were calculated, in a supercell of 72 atoms whose images lie 9.8 Å apart. There, at one mean-value k-point, away from Γ, VASP relaxed ten defect structures with PBEsol, and then, with r²SCAN, the best at each charge that the defect held. A relaxation stops, often at its first step in the second functional, once it is predicted to gain under 4 meV more in the first or 8 meV in the second, and that gain is counted. One that runs out of steps may have up to 50 meV left. The size correction (after Kumagai and Oba) uses a static permittivity of 8.2 to 9.3 by axis.", "Only its likeliest places were calculated, so a lower one may have been missed. Only the nearest neighbours are listed, so longer bonds may be left out. HSE06 often makes so wide a gap too narrow, by a few tenths of an eV or, in the widest, by over 2 eV, so levels may lie further from one edge or both than is given, and one just inside the true gap may be missed. The edges' error also passes into the formation energies of charged states, and of those with a shallow or localised carrier.", "The remaining notes are on the crystal's structure and ground state.", "The gap in r²SCAN is typically 20 to 30% too narrow, by our tests."], "caution": "The crystal's structure or ground state is in some doubt; see the notes after the results.", "values": {"host_band_gap_eV": 7.82, "stable_charges": [1, -1], "transition_levels": [{"charges": "+1/-1", "above_valence_band_eV": 4.78, "below_conduction_band_eV": 3.05}], "formation_energy_with_fermi_level_at_valence_band_top_eV": {"+1": -1.75, "0": 3.68, "-1": 7.8}, "formation_energy_with_fermi_level_in_mid_gap_eV": 2.16, "growth_for_these_energies": {"favours_the_defect": "most", "chemical_potentials_from_elements_at_0_K_eV": {"H": -0.71}, "in_equilibrium_with": ["H₂ gas at 1000 K and 1 bar"]}}, "structure": {"origin_choice": 2, "cell": {"a": 6.904, "c": 6.026}, "sites": [["Y", "4a", 0, 0.75, 0.125], ["P", "4b", 0, 0.25, 0.375], ["O", "16h", 0, 0.0754, 0.2157]], "relaxed_in": "r²SCAN", "starting_structure": "a measured one from the Crystallography Open Database"}, "ground_state": {"method": "r²SCAN", "program": "our DFT code", "energy_above_hull_meV_per_atom": 0, "magnetic_order": "none"}, "notes_on_the_results": {"notes": ["Aligned by the mean electrostatic potential, HSE06's valence-band top lies 0.83 eV below r²SCAN's, and its conduction-band bottom 0.38 eV above r²SCAN's, whose gap is 6.61 eV with the supercell's settings. Unless it is said below, a deep level stays put while those edges move, so its depth changes by that edge's shift.", "The level (+1/−1) takes more than one electron at once (negative U), and there the charge 0 lies 0.66 eV higher.", "At a charge of +1, it has 1 O at 1.03 Å. At a charge of −1, it has 2 Y at 2.06 Å and 4 O at 2.27 Å.", "H₂ is taken as no richer than at 1000 K and 1 bar, and all else is at 0 K. Steam and hydrogen's other gaseous compounds are counted only as solids at 0 K, so in a crystal that hydrogen reduces easily the true formation energy is higher. With the Fermi level less than 1.75 eV above the valence-band top, or less than 0.02 eV below the conduction-band bottom, its energy is below zero, so it would form until it had pushed the Fermi level back.", "The remaining notes are on the crystal's structure and ground state.", "Learned potentials relaxed some other structures of this formula and put them higher, and DFT didn't calculate them, so one may still be lower."]}, "run_times": {"this_property": ["Our DFT code, r²SCAN single point (12 atoms, 4×4×4 k-mesh): 6 s on 4 vCPUs (AMD EPYC).", "Our DFT code, HSE06 single point with band energies (12 atoms, 32 k-points, bands at 3 k-points): 19 s on 16 vCPUs (AMD EPYC).", "Our DFT code, r²SCAN single point with band energies (12 atoms, 5×5×5 k-mesh, bands at 4 k-points): 7 s on 4 vCPUs (AMD EPYC).", "Our DFT code, r²SCAN DFPT Γ-point phonons, permittivity and Born charges with their ground state (12 atoms, 4×4×4 k-mesh, further k-points of its own for the field's response): 24 s on 16 vCPUs (Intel Xeon).", "pydefect, finite-size charge corrections, 10 runs: 2 to 3 s each on 4 vCPUs (AMD EPYC), summing to 29 s.", "Its runs, timed or not, include those on the perfect crystal, and any on an element, but not those behind its hull of competing phases."]}}